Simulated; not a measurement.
{"formula": "Rb2CuAuS2", "space_group": "C2/m", "property": "spin–orbit splittings at the band edges", "method": {"name": "r²SCAN with spin–orbit coupling", "program": "dft", "known_error": "In our tests on 11 semiconductors with no atom heavier than tellurium, r²SCAN's split-off energies were typically 5% under the measured ones (in Carrier and Wei, arXiv:cond-mat/0403409), while its gaps are usually too narrow, and its spin splittings have had only one test against measurement (Sakano et al., arXiv:1205.3005)."}, "notes": ["The bands, and so the gap, were made self-consistent with spin–orbit coupling, with no atom moved.", "The crystal has an inversion, which with time reversal keeps every level twofold, so no band's spins are split.", "Coordinates of k are in the reciprocal axes of the conventional cell.", "The remaining notes are on the crystal's structure and ground state.", "r²SCAN+rVV10 puts Cu's and Ag's filled d levels too high, so such a compound's gap is typically 0.6 to 1.1 eV too narrow, and can close."], "values": {"r²SCAN_gap_without_the_coupling_eV": 1.64, "r²SCAN_gap_with_the_coupling_eV": 1.56, "valence_top_at": "zone-boundary point k = (1, 0, 0)", "conduction_bottom_at": "Γ", "valence_spin_splitting_meV": 0, "valence_spin_splitting_coefficient_α_eV_Å": 0, "conduction_spin_splitting_meV": 0, "conduction_spin_splitting_coefficient_α_eV_Å": 0}, "structure": {"cell": {"a": 14.646, "b": 4.841, "c": 5.187, "beta": 91.23}, "sites": [["Rb", "4i", 0.3496, 0, 0.2602], ["Cu", "2a", 0, 0, 0], ["Au", "2c", 0, 0, 0.5], ["S", "4i", 0.1251, 0, 0.226]], "relaxed_in": "r²SCAN+rVV10", "starting_structure": "a calculated one from the Open Quantum Materials Database"}, "ground_state": {"method": "r²SCAN+rVV10", "program": "dft", "energy_above_hull_meV_per_atom": 15, "magnetic_order": "none"}, "notes_on_the_results": {"notes": ["Without the coupling, neither edge is a threefold level that lies clear of the other bands, so no split-off energy is given."]}, "run_times": {"this_property": ["r²SCAN single point, 2 runs (6 atoms): 10 s (60 k-points) and 18 s (216 k-points) on 4 vCPUs (Intel Xeon).", "r²SCAN single point with band energies, 2 runs (6 atoms, 60 k-points): 12 s (bands at 23 k-points) and 28 s (bands at 109 k-points) on 4 vCPUs (Intel Xeon).", "r²SCAN+SOC single point with band energies (6 atoms, 60 k-points, with a search for the band edges over many further k-points): 14 s on 16 vCPUs (Intel Xeon).", "Together these used 8.3 vCPU-minutes."]}}